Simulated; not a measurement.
{"formula": "MgZr7", "space_group": "Fm-3m", "property": "Bader charges", "method": {"name": "r²SCAN, with Bader's analysis of the density", "program": "our DFT code", "known_error": "In our tests on over 100 crystals, our DFT code's and VASP's mean charges of an element differed by 0.01 e in the median, and by about 0.3 e at most, in perchlorates, where our DFT code's match a calculation with all the electrons."}, "notes": ["Sites are numbered by element in the order of the structure's list, and are given only where an element's atoms differ by 0.05 e or more.", "A Bader charge is not an oxidation state: in a salt it's usually smaller, and in an alloy it also counts how the atoms share the space.", "Our own script averages the atoms' charges, and gives any maximum of the density on a bond between two like atoms of a non-metal or metalloid to those atoms.", "Electrons between the atoms, as in an electride, count as an atom's unless the density has a maximum there."], "values": {"mean_charges_e": {"Mg": 1.39, "Zr": -0.2}, "charges_of_unlike_sites_e": {"Zr1": -0.32, "Zr2": -0.18}, "mean_basin_volumes_Å3": {"Mg": 7.1, "Zr": 25.3}}, "structure": {"cell": {"a": 9.037}, "sites": [["Mg", "4a", 0, 0, 0], ["Zr", "4b", 0.5, 0.5, 0.5], ["Zr", "24d", 0, 0.25, 0.25]], "relaxed_in": "r²SCAN", "starting_structure": "a calculated one from the Alexandria database"}, "ground_state": {"method": "r²SCAN", "program": "our DFT code", "energy_above_hull_meV_per_atom": 101, "magnetic_order": "none"}, "run_times": {"this_property": ["Our DFT code, r²SCAN single point with Bader charges (8 atoms, 8×8×8 k-mesh): 33 s on 4 vCPUs (AMD EPYC)."]}}